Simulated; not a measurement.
{"formula": "V2O3", "space_group": "C2/c", "property": "Bader charges", "method": {"name": "r²SCAN+U (U = 1 eV on V), with Bader's analysis of the density", "program": "our DFT code", "known_error": "In our tests on over 100 crystals, our DFT code's and VASP's mean charges of an element differed by 0.01 e in the median, and by about 0.3 e at most, in perchlorates, where our DFT code's match a calculation with all the electrons."}, "notes": ["A Bader charge is not an oxidation state: in a salt it's usually smaller, and in an alloy it also counts how the atoms share the space.", "Our own script averages the atoms' charges, and gives any maximum of the density on a bond between two like atoms of a non-metal or metalloid to those atoms.", "The remaining notes are on the crystal's structure and ground state.", "In our tests on oxides, the gap in r²SCAN with a U missed measured ones by 0.5 eV on average, and was about as often too wide as too narrow.", "r²SCAN+U can choose the wrong magnetic order, or give one to a crystal that really has none.", "With a U, an order of the d orbitals can distort a crystal far more than it really does."], "caution": "The crystal's structure or ground state is in some doubt; see the notes after the results.", "structure": {"cell": {"a": 8.631, "b": 5.074, "c": 5.545, "beta": 123.34}, "sites": [["V", "8f", 0.0955, 0.2469, 0.0482], ["O", "4e", 0, 0.0696, 0.25], ["O", "8f", 0.1527, 0.4, 0.7579]], "relaxed_in": "r²SCAN+U (U = 1 eV on V)", "starting_structure": "a measured one from the Crystallography Open Database"}, "values": {"mean_charges_e": {"V": 1.94, "O": -1.29}, "mean_basin_volumes_Å3": {"V": 7.9, "O": 11.6}}, "ground_state": {"method": "r²SCAN+U", "program": "our DFT code", "energy_above_hull_meV_per_atom": 0, "magnetic_order": "antiferromagnetic", "kind_of_order_is_decided_in_this_method": false}, "notes_on_the_results": {"notes": ["The remaining notes are on the crystal's structure and ground state.", "The crystal's relaxation began in space group R-3c with 10 atoms in the primitive cell, and didn't keep that symmetry.", "The magnetic order is undecided, since the states that were compared may fill their orbitals differently.", "Against the structure on which the magnetic orders were first compared, the lowest one's relaxation strains the crystal by up to 2.5% and shifts atoms by up to 0.07 Å."]}, "run_times": {"this_property": ["Our DFT code, r²SCAN+U single point with Bader charges (20 atoms, 200 k-points, spin-polarised): 25 s on 16 vCPUs (AMD EPYC)."]}}